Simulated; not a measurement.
{"property": "core-level binding energies and their shifts (XPS)", "surface": "hydroxylated monoclinic ZrO₂(-111), with 4.5 bridging OH per nm²", "species": "HexSH (hexanethiol), after a reaction on the surface. It is split into C6H13S (bonded to the surface's Zr) and H (bonded to the surface's O). Within the adsorbate 1 S–H bond opened. Within the slab 1 Zr–O bond opened.", "structure_from": "r²SCAN+rVV10 in our DFT code relaxed it, after a search with a learned potential. That search was for the whole adsorbate and met this product on the way, so other products may lie lower, and the barrier to it wasn't calculated. In that functional it lies at -1.31 eV from the clean slab and the free adsorbate.", "series": ["Core levels of the products of the adsorption of H2S and the thiols, RSH, on hydroxylated monoclinic ZrO₂(-111), with 4.5 bridging OH per nm², changing the group R", "Core levels of the products of the adsorption of HexSH on hydroxylated crystalline oxides, changing the oxide"], "slab": "The slab was cut from the bulk crystal, with 3 trilayers, of which the lowest is held. Water was split on it, at places that were sought with the learned potential PET-MAD and ranked in r²SCAN+rVV10. Its back has the same ending, which is held too. Here its cell has 26 H, 78 O, 36 Zr, 6 C and S in all, on 1.33 nm², which makes 0.75 of the added species per nm². Every OH bridges two Zr, whereas half of those on the like face of HfO₂ are terminal, so the two differ in their sites as well as their cation.", "definition": "A binding energy is the energy that takes one electron out of that atom's core shell, with the other electrons relaxed and the nuclei held, as in the main line of an X-ray photoelectron spectrum (XPS). It counts from the clean face's vacuum level, with the substrate's own lines held where they are on the clean face, as spectra are aligned in practice. A measured spectrum counts from the sample's Fermi level, and so lies several eV lower, so it's the distances between the lines here, the substrate's included, that compare with one. A shift is this line less the other, so that a positive one is a higher binding energy. Its initial-state part is the change in the depth of the shell's Kohn–Sham level without a hole, and its final-state part is the rest, which is negative where the hole is better screened. Satellites, multiplets and vibrations are left out.", "method": "Plane-wave PAW DFT in VASP 6.6.1, in r²SCAN, HSE06 and PBEsol, all on that one structure, with a cutoff of 450 eV, real-space projectors, Gaussian smearing of 0.05 eV, the Γ point, and the Coulomb kernel cut off across the vacuum. The PAW files are H, O, Zr_sv, C and S_GW. Each energy is the difference of two self-consistent total energies, with and without the hole (ΔSCF). The hole is spherical and has no spin, and the rest of the core is frozen. The runs have no spin. The electron leaves the slab. Our own classical correction turns the thin slab, with a hole in every cell, into a thick solid with one hole. It treats the hole as a charge in a layered dielectric (after Komsa and Pasquarello, Phys. Rev. Lett. 110, 095505, 2013), whose permittivity is the slab's own answer to a field in r²SCAN. With a hole the bands' fillings are held, with few or no empty bands, so VASP's warnings of too few bands and of their order are expected. The energy is minimised until a step gains under 3 meV, or for at most 16 steps (twice, if those still gain over 30), in PBEsol from the ground state's orbitals, and then in each other functional from the last one's. That aims at the state which grows out of the ground state, though where the hole pulls an empty level down, electrons can drift into it. Charges are Bader's, from critic2, and count the hole's own. They're only a rough guide to a shift, since a hole makes its atom's basin swell, and the border between two atoms of one element moves easily. So a species' gain of Bader electrons overstates what the hole draws from the slab, most of all where its atom is bonded to the surface. A bond here is a distance within about 0.4 Å of the sum of two covalent radii.", "scale": "The calculation gives only differences, so each functional is made to match one measured line of each element, which no shift depends on: S 2p3/2 at 170.2 eV in H2S gas (as given by Jolly, 1980); C 1s at 290.84 eV in CH4 gas (as given by Wang and Chong, 2025); Zr 3d5/2 at 178.8 eV from the Fermi level in zirconium (as given by the X-Ray Data Booklet), with HSE06 made to match r²SCAN on ZrCl4 gas instead; O 1s at 539.9 eV in H2O gas (as given by Ozaki et al., 2016). ", "known_errors": "Our lab check was on OH, water and small molecules on oxides, half of them on TiO₂. r²SCAN missed 14 measured shifts between two lines of one element in one sample by 0.30 eV on average, or 11% of their mean size (HSE06 by 0.31 eV and PBEsol by 0.29 eV), and by 1.1 at most, and had the right sign in 14 of the 14 of 0.2 eV or more. It missed 4 distances between lines of unlike elements by 0.34 eV on average, or 0.16% (HSE06 by 0.26 eV and PBEsol by 0.53 eV), and by 0.5 at most. That met our own marks. It had no case like this one, with such a species on this sort of substrate, so these values' errors may be larger. A transition metal's own line in a compound is less sure: r²SCAN missed 6 measured shifts of Ti, Cr, Fe and Co between gases by 0.45 eV on average, or 18% (HSE06 by 0.30 eV). The scale of Zr is set in a metallic crystal, and carries over to other materials less well. On such scales r²SCAN's binding energies of gases were off from measurements by -0.1 to +0.1 eV for Sn, -1.2 to -0.3 eV for Ti, -1.1 to -0.3 eV for Cr, +0.3 to +0.4 eV for Fe and +0.2 to +0.9 eV for Co (at most 0.3%), and no other element was tested. A distance between such a line and another element's has that error too, and shifts between like compounds should be surer. On the molecules by which we chose the PAW files, r²SCAN's shifts differed on average from those of all-electron PySCF, whose whole core relaxes, by 0.29 eV for S (6%; 6 molecules; 0.05 eV in the final-state part alone), 0.05 eV for C (1%; 10 molecules; 0.03 eV in the final-state part alone), 0.05 eV for Zr (2%; 4 molecules; 0.05 eV in the final-state part alone) and 0.03 eV for O (2%; 8 molecules; 0.05 eV in the final-state part alone). In tests on a few insulators and semiconductors, a line moved by 0.03 eV on average and 0.16 at most with the holes twice as far apart, at the same coverage (21 holes, in PBEsol); by 0.03 eV on average and 0.10 at most with a thicker slab (9 holes, in PBEsol); by 0.01 eV on average and 0.08 at most with a finer k-mesh (15 holes, in PBEsol); by 0.03 eV on average and 0.13 at most with a cutoff of 600 eV and exact projectors (9 holes, in r²SCAN). Between our thin slabs of one compound, the distance of the substrate's own lines from each other varies by up to about 0.4 eV (0.7 in SrTiO₃). No shift of a surface species from a free molecule was checked against measurements, and such a one also has the error of the face's vacuum level. The lines are for this coverage, and include the field of the species in the other cells. In three PBEsol tests outside metals, a quarter of the coverage moved a line by 0.14 to 0.37 eV, or 14 to 27% of the species' change to the vacuum level. A line also depends on its structure: bonds 0.02 Å shorter moved one molecule's Hf 4f by 0.22 eV.", "substrate": {"about": "Its own lines are of a hole on one atom near the clean slab's middle, which is only 5 Å under its outermost atoms, moved by their initial-state shifts to the mean of that element's atoms there.", "binding_energy_eV": {"Zr 3d5/2": {"r²SCAN": 186.1, "HSE06": 186.12, "PBEsol": 185.78}, "O 1s": {"r²SCAN": 534.66, "HSE06": 534.63, "PBEsol": 534.83}}, "standard_deviation_of_those_atoms'_levels_in_r²SCAN_eV": {"Zr": 0.05, "O": 0.22}, "electronic_permittivity_in_the_slab's_middle_in_r²SCAN": 4.9, "change_of_the_vacuum_level_from_the_clean_face's_in_r²SCAN_eV": 0.0}, "lines": [{"line": "S 2p3/2", "atom": "S1", "which_is": "S in C6H13S, bonded to C, and to Zr of the surface", "atoms_like_it_with_itself": 1, "bond_lengths_ang": {"C": [1.83], "surface Zr": [2.66]}, "hydrogen_bonds": ["accepted from O, 1.95 Å from the H"], "height_over_the_clean_face's_outermost_heavy_atom_ang": 1.3, "binding_energy_eV": {"r²SCAN": 165.87, "HSE06": 165.88, "PBEsol": 166.03}, "in_r²SCAN": {"bader_charge_without_and_with_the_hole_e": [-0.61, -0.34], "species'_gain_of_bader_electrons_with_the_hole": 0.3, "correction_for_the_hole's_images_already_included_eV": 2.66}}, {"line": "C 1s", "atom": "C2", "which_is": "C in C6H13S, bonded to 2 H, C and S", "atoms_like_it_with_itself": 1, "bond_lengths_ang": {"H": [1.09, 1.09], "C": [1.53], "S": [1.83]}, "height_over_the_clean_face's_outermost_heavy_atom_ang": 2.3, "binding_energy_eV": {"r²SCAN": 289.4, "HSE06": 289.41, "PBEsol": 289.43}, "in_r²SCAN": {"bader_charge_without_and_with_the_hole_e": [-0.04, -1.06], "species'_gain_of_bader_electrons_with_the_hole": 0.19, "correction_for_the_hole's_images_already_included_eV": 2.77}}, {"line": "C 1s", "atom": "C3", "which_is": "C in C6H13S, bonded to 2 H and 2 C", "atoms_like_it_with_itself": 4, "bond_lengths_ang": {"H": [1.09, 1.1], "C": [1.53, 1.53]}, "height_over_the_clean_face's_outermost_heavy_atom_ang": 3.1, "binding_energy_eV": {"r²SCAN": 289.22, "HSE06": 289.23, "PBEsol": 289.26}, "in_r²SCAN": {"bader_charge_without_and_with_the_hole_e": [0.08, -1.05], "species'_gain_of_bader_electrons_with_the_hole": 0.15, "range_of_the_like_atoms'_initial-state_shifts_from_this_one_eV": [-0.14, 0.09], "correction_for_the_hole's_images_already_included_eV": 2.9}}, {"line": "C 1s", "atom": "C4", "which_is": "C in C6H13S, bonded to 3 H and C", "atoms_like_it_with_itself": 1, "bond_lengths_ang": {"H": [1.09, 1.09, 1.09], "C": [1.52]}, "height_over_the_clean_face's_outermost_heavy_atom_ang": 2.6, "binding_energy_eV": {"r²SCAN": 289.25, "HSE06": 289.26, "PBEsol": 289.24}, "in_r²SCAN": {"bader_charge_without_and_with_the_hole_e": [0.05, -1.08], "species'_gain_of_bader_electrons_with_the_hole": 0.08, "correction_for_the_hole's_images_already_included_eV": 2.88}}, {"line": "Zr 3d5/2", "atom": "Zr5", "which_is": "surface Zr bonded to 6 O, and to S of the species", "atoms_like_it_with_itself": 1, "bond_lengths_ang": {"O": [2.09, 2.14, 2.18, 2.21, 2.21, 2.27], "species S": [2.66]}, "height_over_the_clean_face's_outermost_heavy_atom_ang": -1.2, "binding_energy_eV": {"r²SCAN": 186.04, "HSE06": 186.06, "PBEsol": 185.72}, "shifts": [{"from": "the substrate's own line", "eV": {"r²SCAN": -0.07, "HSE06": -0.06, "PBEsol": -0.07}, "initial-state_part_in_r²SCAN_eV": 0.04, "final-state_part_in_r²SCAN_eV": -0.11}], "in_r²SCAN": {"bader_charge_without_and_with_the_hole_e": [2.62, 2.6], "correction_for_the_hole's_images_already_included_eV": 2.41}}, {"line": "O 1s", "atom": "O6", "which_is": "surface O bonded to 2 H and Zr", "atoms_like_it_with_itself": 1, "bond_lengths_ang": {"H": [0.96, 1.03], "Zr": [2.28]}, "hydrogen_bonds": ["donated to S, 1.95 Å from the H"], "height_over_the_clean_face's_outermost_heavy_atom_ang": 0.5, "binding_energy_eV": {"r²SCAN": 537.92, "HSE06": 537.92, "PBEsol": 537.86}, "shifts": [{"from": "the substrate's own line", "eV": {"r²SCAN": 3.26, "HSE06": 3.29, "PBEsol": 3.03}, "initial-state_part_in_r²SCAN_eV": 1.7, "final-state_part_in_r²SCAN_eV": 1.56}], "in_r²SCAN": {"bader_charge_without_and_with_the_hole_e": [-1.31, -0.82], "correction_for_the_hole's_images_already_included_eV": 2.54}}], "agreement_of_the_functionals": {"shifts_whose_sign_they_agree_on": 1, "shifts_whose_sign_they_disagree_on": 0, "other_shifts_within_0.1_eV_of_zero_in_one_or_more": 1, "their_mean_span": "0.13 eV, or 8% of the shifts' mean size"}, "clean_face's_top_atoms'_binding_energies_in_r²SCAN_eV": ["O bonded to H and 2 Zr, 0.0 Å deep: 535.68", "O bonded to H and 2 Zr, 0.3 Å deep: 536.22", "Zr bonded to 7 O, 1.2 Å deep: 186.55", "O bonded to 3 Zr, 1.2 Å deep: 534.07", "Zr bonded to 6 O, 1.7 Å deep: 185.88", "O bonded to 4 Zr, 2.6 Å deep: 534.58", "Zr bonded to 7 O, 2.0 Å deep: 186.24", "O bonded to 3 Zr, 1.8 Å deep: 534.34", "O bonded to 3 Zr, 2.8 Å deep: 534.17"], "structure": {"about": "In Å, with z along the outward normal. The atoms with lines are numbered, and the rest of the species and the slab's nearest atoms follow.", "cell_ang": [[11.97, 0.0, 0.0], [-4.981, 11.115, 0.0], [0.0, 0.0, 24.0]], "atoms": ["S1 0.00 0.00 0.00", "C2 -0.44 1.52 0.92", "C3 0.73 2.06 1.72", "C4 1.07 6.54 1.28", "Zr5 0.61 0.37 -2.57", "O6 -2.48 -1.41 -0.83", "C 1.61 5.16 1.57", "C 1.42 4.15 0.44", "C 1.80 2.73 0.86", "H 1.20 7.21 2.13", "H 0.00 6.51 1.03", "H 1.58 6.98 0.42", "H 1.13 4.77 2.48", "H 2.68 5.22 1.80", "H 0.37 4.18 0.11", "H 2.02 4.48 -0.42", "H 2.75 2.77 1.40", "H 1.98 2.10 -0.02", "H 0.35 2.78 2.46", "H 1.17 1.24 2.30", "H -1.26 1.25 1.59", "H -0.82 2.25 0.20", "H -3.26 -1.02 -0.43", "H -1.65 -0.96 -0.41", "O 1.66 -0.44 -4.18", "O 2.03 1.97 -2.59", "O -0.49 2.23 -2.25", "O -1.17 0.39 -3.87", "O 2.36 -0.66 -1.72", "O -0.38 -1.67 -2.47", "Zr -2.39 -1.23 -3.10", "H 4.42 4.38 -0.95", "O -4.04 -4.33 -1.64", "H -3.50 -3.69 -1.16", "H 2.40 -0.66 -0.76", "O -7.84 -3.79 -1.37", "O -4.37 -1.81 -2.72", "O 2.79 4.35 -3.08", "H -8.28 -3.04 -0.96", "H -2.92 3.71 -1.07", "Zr 0.79 3.74 -2.98", "O 0.38 5.70 -2.58", "O -3.51 0.60 -2.89", "O 4.87 3.62 -1.34", "Zr -5.83 -3.40 -2.62", "O -3.43 3.08 -1.59"]}, "run_times": ["the ground state of a slab in VASP, in PBEsol and then r²SCAN and then HSE06, with its answer to a field (147 atoms): 4,042 s on 16 vCPUs (AMD EPYC).", "a core hole of a slab in VASP, in PBEsol and then r²SCAN and then HSE06, 6 runs (147 atoms): 1,920 to 2,714 s each on 16 vCPUs (AMD EPYC, Intel Xeon)."]}